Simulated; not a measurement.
{"formula": "Y5IrPd4", "space_group": "P4/mmm", "property": "Mössbauer parameters", "of": {"nucleus": "193Ir"}, "method": {"name": "r²SCAN", "program": "dft", "known_error": "These runs use's own PAW data, which differ from the ground state's."}, "notes": ["Spin–orbit coupling is left out, which can move the gradients at and beside Ir. In our tests it moved some heavy elements' by next to nothing, and Bi's in Bi₂Se₃ by over half."], "values": {"sites": {"Ir": {"isomer_shift_mm_per_s": 1.68, "quadrupole_splitting_mm_per_s": 0.21, "Vzz_1e21_V_per_m2": 1.36, "asymmetry": 0, "Vzz_axis": "along c"}}}, "structure": {"cell": {"a": 3.474, "c": 17.5}, "sites": [["Y", "1a", 0, 0, 0], ["Y", "2g", 0, 0, 0.2019], ["Y", "2g", 0, 0, 0.405], ["Ir", "1d", 0.5, 0.5, 0.5], ["Pd", "2h", 0.5, 0.5, 0.1007], ["Pd", "2h", 0.5, 0.5, 0.301]], "relaxed_in": "r²SCAN", "starting_structure": "a calculated one from the Alexandria database"}, "ground_state": {"method": "r²SCAN", "program": "dft", "energy_above_hull_meV_per_atom": 30, "magnetic_order": "none"}, "notes_on_the_results": {"notes": ["The parameters are for atoms at rest. Velocities are for the γ ray of 73 keV. The splitting has the sign of eQVzz, for the ground level's tabulated quadrupole moment Q of +751 mb (Stone, IAEA, INDC(NDS)-0833, 2021).", "At Ir, a coarser mesh of k-points changes the quadrupole splitting by 0.03 mm/s.", "By Löwdin's projections in the DFT code, Ir's d orbitals hold 8.16 electrons, and dxy + dx²−y² − (dxz + dyz)/2 − dz² is −0.01, with z along the axis of Vzz. These counts move charge from anions to cations, so they compare only between sites with like neighbours, and to about 0.03 electron. A positive imbalance makes Vzz more positive, but uneven p orbitals, which aren't counted, often outweigh it.", "The isomer shift is against Ir metal, from the density at the nucleus by a straight line that is fitted to the measured shifts of 7 sites. So few sites make the known error itself unsure, and five of them are complex ions, which we calculated in salts of our own choice."]}, "run_times": {"this_property": ["r²SCAN single point with electric field gradients (10 atoms, 1,944 k-points): 85 s on 4 vCPUs (Intel Xeon).", "r²SCAN single point with electric field gradients on a coarser k-mesh as a check (10 atoms, 900 k-points): 82 s on 4 vCPUs (Intel Xeon).", "r²SCAN single point (10 atoms, 392 k-points): 31 s on 4 vCPUs (AMD EPYC).", "Together these used 13 vCPU-minutes."]}}